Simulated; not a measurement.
{"material": "Sr(111) on YSi(111) (CrB structure)", "family": "metal films on silicides and a germanide", "design": {"metal": "Sr(111)", "substrate": "YSi(111)"}, "interface": "Sr(111) on YSi(111) (CrB structure)", "metal_structure": "fcc", "model": "A clean film on a clean face, at 0 K. It is strained to a common cell with at least six of its atoms to a layer, and never to a smaller one or a multiple of that, even where the two lattices match, so it usually meets the face at many different sites. The work of adhesion is the work to part them, or twice the metal's surface energy if that is less. The contact angle follows from it by the Young–Dupré equation.", "method": "r²SCAN+rVV10 with PAW at 450 eV, in the DFT code. The learned potential PET-MAD searched for the face's reconstruction and the film's placing, and DFT relaxed the lowest that it found, with the ceramic's lower half held and the film's outer layers rigid. There is no dipole correction. Each material's crystal and surface energy, and an insulator's band edges, were calculated once beforehand, and aren't among this design's timed runs.", "check_against_measurements": {"summary": "No measurement of wetting was found for these crystals, so the values are unchecked. On insulating oxides and halides, the same method's changes were 0.73 J/m² off, against 0.84 for predicting none.", "properties": {}}, "work_of_adhesion_J_per_m2": 0.86, "work_to_part_J_per_m2": 1.21, "work_to_part_before_sides_relax_J_per_m2": 1.37, "work_to_part_by_PET_MAD_J_per_m2": 1.0, "given_back_as_sides_relax_J_per_m2": {"film": 0.12, "ceramic": 0.04}, "contact_angle_degrees": 0, "metal_surface_energy_J_per_m2": 0.43, "ceramic_surface_energy_mean_of_both_faces_J_per_m2": 1.32, "first_layer_above_highest_ceramic_atom_angstrom": 2.54, "first_layer_to_nearest_ceramic_atom": {"Sr–Si": {"least_angstrom": 3.09, "mean_angstrom": 3.3, "film_atoms": 8, "film_atoms_near_the_least": 7, "near_means_within_angstrom": 0.35}, "Sr–Y": {"least_angstrom": 3.4, "mean_angstrom": 3.68, "film_atoms": 8, "film_atoms_near_the_least": 6, "near_means_within_angstrom": 0.35}}, "in_the_top_angstrom_of_a_cell_of_the_bare_face": "2 Si and 2 Y", "area_angstrom2": 125.4, "film_principal_strains": [0.0315, -0.0465], "angle_as_laid_between_film_shortest_in_plane_bond_and_face_shortest_repeat_degrees": 9.4, "k_mesh": [3, 3, 1], "crystals": ["YSi is indexed in Cmcm, with a = 4.275 Å, b = 10.536 Å, c = 3.833 Å, as DFT relaxed it. It started from the Materials Project's entry mp-9972, which PET-MAD relaxed first."], "structure_relaxed_by_PET_MAD": {"cell_angstrom": [[-2.47, 11.025, 0.0], [-11.37, 0.0, 0.0], [0.0, 0.0, 30.721]], "elements": ["Si", "Si", "Si", "Si", "Y", "Y", "Y", "Y", "Y", "Y", "Y", "Y", "Si", "Si", "Si", "Si", "Si", "Si", "Si", "Si", "Y", "Y", "Y", "Y", "Y", "Y", "Y", "Y", "Si", "Si", "Si", "Si", "Si", "Si", "Si", "Si", "Y", "Y", "Y", "Y", "Y", "Y", "Y", "Y", "Si", "Si", "Si", "Si", "Sr", "Sr", "Sr", "Sr", "Sr", "Sr", "Sr", "Sr", "Sr", "Sr", "Sr", "Sr", "Sr", "Sr", "Sr", "Sr", "Sr", "Sr", "Sr", "Sr", "Sr", "Sr", "Sr", "Sr", "Sr", "Sr", "Sr", "Sr", "Sr", "Sr", "Sr", "Sr"], "positions_angstrom": [[-7.981, 10.754, 5.5], [-3.903, 5.242, 5.5], [-13.666, 10.754, 5.5], [-9.588, 5.242, 5.5], [-3.767, 8.164, 5.73], [-11.06, 2.652, 5.73], [-9.452, 8.164, 5.73], [-5.375, 2.652, 5.73], [-6.736, 5.959, 6.313], [-2.659, 0.447, 6.313], [-12.422, 5.959, 6.313], [-8.344, 0.447, 6.313], [-6.649, 8.922, 6.362], [-2.571, 3.41, 6.362], [-12.334, 8.922, 6.362], [-8.256, 3.41, 6.362], [-8.091, 7.999, 8.264], [-4.013, 2.487, 8.264], [-2.406, 7.999, 8.264], [-9.698, 2.487, 8.264], [-7.921, 10.94, 8.443], [-3.843, 5.427, 8.443], [-13.606, 10.94, 8.443], [-9.528, 5.427, 8.443], [-5.169, 8.81, 9.068], [-1.096, 3.306, 9.044], [-10.853, 8.816, 9.079], [-6.787, 3.286, 9.02], [-6.636, 6.231, 9.195], [-2.538, 0.731, 9.212], [-12.312, 6.25, 9.219], [-8.25, 0.727, 9.194], [-6.444, 10.845, 11.146], [-2.42, 5.365, 11.056], [-12.114, 10.847, 11.147], [-8.058, 5.273, 11.092], [-7.961, 8.256, 11.137], [-3.882, 2.815, 11.082], [-2.244, 8.302, 11.231], [-9.566, 2.771, 11.213], [-5.272, 6.114, 11.7], [-1.149, 0.632, 11.755], [-10.912, 6.044, 11.763], [-6.75, 0.549, 11.619], [-5.045, 9.017, 12.045], [-1.116, 3.536, 11.988], [-10.718, 9.02, 12.075], [-6.629, 3.413, 11.95], [-10.922, 7.687, 15.01], [-14.731, 9.664, 14.808], [-7.135, 8.99, 14.551], [-14.048, 14.135, 14.884], [-18.246, 12.886, 14.475], [-11.179, 11.472, 14.407], [-16.786, 16.642, 14.296], [-10.205, 15.88, 14.461], [-8.778, 6.68, 18.274], [-12.343, 9.526, 18.324], [-16.281, 7.998, 18.184], [-11.742, 13.611, 18.233], [-15.827, 12.161, 18.14], [-8.416, 10.812, 18.067], [-15.216, 16.384, 18.256], [-19.154, 14.963, 18.112], [-6.56, 6.009, 21.719], [-10.02, 8.765, 21.719], [-13.975, 7.387, 21.719], [-9.525, 12.899, 21.719], [-13.48, 11.521, 21.719], [-17.435, 10.143, 21.719], [-12.985, 15.655, 21.719], [-16.94, 14.277, 21.719], [-11.503, 6.928, 25.221], [-14.963, 9.684, 25.221], [-7.548, 8.306, 25.221], [-14.468, 13.818, 25.221], [-18.424, 12.44, 25.221], [-11.008, 11.062, 25.221], [-17.929, 16.574, 25.221], [-10.513, 15.196, 25.221]]}, "structure_relaxed_by_DFT": {"cell_angstrom": [[-2.47, 11.025, 0.0], [-11.37, 0.0, 0.0], [0.0, 0.0, 30.721]], "elements": ["Si", "Si", "Si", "Si", "Y", "Y", "Y", "Y", "Y", "Y", "Y", "Y", "Si", "Si", "Si", "Si", "Si", "Si", "Si", "Si", "Y", "Y", "Y", "Y", "Y", "Y", "Y", "Y", "Si", "Si", "Si", "Si", "Si", "Si", "Si", "Si", "Y", "Y", "Y", "Y", "Y", "Y", "Y", "Y", "Si", "Si", "Si", "Si", "Sr", "Sr", "Sr", "Sr", "Sr", "Sr", "Sr", "Sr", "Sr", "Sr", "Sr", "Sr", "Sr", "Sr", "Sr", "Sr", "Sr", "Sr", "Sr", "Sr", "Sr", "Sr", "Sr", "Sr", "Sr", "Sr", "Sr", "Sr", "Sr", "Sr", "Sr", "Sr"], "positions_angstrom": [[-7.981, 10.754, 5.5], [-3.903, 5.242, 5.5], [-13.666, 10.754, 5.5], [-9.588, 5.242, 5.5], [-3.767, 8.164, 5.73], [-11.06, 2.652, 5.73], [-9.452, 8.164, 5.73], [-5.375, 2.652, 5.73], [-6.736, 5.959, 6.313], [-2.659, 0.447, 6.313], [-12.422, 5.959, 6.313], [-8.344, 0.447, 6.313], [-6.649, 8.922, 6.362], [-2.571, 3.41, 6.362], [-12.334, 8.922, 6.362], [-8.256, 3.41, 6.362], [-8.091, 7.999, 8.264], [-4.013, 2.487, 8.264], [-2.406, 7.999, 8.264], [-9.698, 2.487, 8.264], [-7.921, 10.94, 8.443], [-3.843, 5.427, 8.443], [-13.606, 10.94, 8.443], [-9.528, 5.427, 8.443], [-5.173, 8.805, 9.065], [-1.104, 3.297, 9.042], [-10.863, 8.804, 9.074], [-6.794, 3.271, 9.007], [-6.624, 6.22, 9.193], [-2.533, 0.724, 9.191], [-12.311, 6.236, 9.217], [-8.247, 0.713, 9.177], [-6.455, 10.841, 11.187], [-2.439, 5.354, 11.065], [-12.137, 10.839, 11.187], [-8.069, 5.254, 11.122], [-7.971, 8.227, 11.149], [-3.875, 2.79, 11.076], [-2.248, 8.274, 11.202], [-9.57, 2.74, 11.199], [-5.271, 6.115, 11.714], [-1.16, 0.625, 11.735], [-10.913, 6.047, 11.763], [-6.76, 0.539, 11.602], [-5.04, 9.024, 12.044], [-1.117, 3.555, 12.01], [-10.735, 9.027, 12.073], [-6.633, 3.41, 11.935], [-10.873, 7.656, 15.012], [-14.642, 9.624, 14.791], [-7.099, 8.948, 14.541], [-14.033, 14.055, 14.913], [-18.254, 12.858, 14.467], [-11.087, 11.47, 14.443], [-16.736, 16.584, 14.296], [-10.185, 15.841, 14.481], [-8.778, 6.649, 18.283], [-12.358, 9.506, 18.314], [-16.279, 7.969, 18.161], [-11.731, 13.578, 18.237], [-15.836, 12.135, 18.102], [-8.427, 10.781, 18.044], [-15.22, 16.371, 18.225], [-19.141, 14.938, 18.096], [-6.558, 6.014, 21.687], [-10.018, 8.771, 21.687], [-13.973, 7.393, 21.687], [-9.523, 12.905, 21.687], [-13.478, 11.527, 21.687], [-17.433, 10.149, 21.687], [-12.983, 15.661, 21.687], [-16.938, 14.283, 21.687], [-11.501, 6.933, 25.189], [-14.961, 9.689, 25.189], [-7.546, 8.311, 25.189], [-14.467, 13.824, 25.189], [-18.422, 12.446, 25.189], [-11.006, 11.068, 25.189], [-17.927, 16.58, 25.189], [-10.512, 15.202, 25.189]]}, "work_of_adhesion_is_capped": "The calculated work to part is larger than the metal's own work of cohesion, so the work of adhesion is the latter. The work to part is the interface's, and a margin of under about 0.1 J/m² doesn't settle which would break first.", "run_times": ["search of a film's placings with PET-MAD (80 atoms): 69 s on 16 vCPUs (AMD EPYC).", "r²SCAN+rVV10 relaxation of a slab, 5 runs (32 to 80 atoms): 59 to 698 s each on 16 vCPUs (Intel Xeon)."]}